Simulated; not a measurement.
{"formula": "Nb2W3Mo2", "space_group": "R-3m", "property": "electric field gradients and quadrupole couplings", "method": {"name": "r²SCAN", "program": "dft", "known_error": "In our tests on 74 crystals, 83 quadrupole couplings of various elements lay typically 10% from the measured ones, and within 25% four times in five, though small ones can be far off."}, "notes": ["The gradients are for atoms at rest. Vzz is the tensor's principal value of largest size. A coupling is the size of eQVzz/h, for the isotope's tabulated quadrupole moment Q (Stone, IAEA, INDC(NDS)-0833, 2021). A site's number counts its element's sites in the structure's order.", "Spin–orbit coupling is left out, which can move the gradients at and beside W. In our tests it moved some heavy elements' by next to nothing, and Bi's in Bi₂Se₃ by over half.", "We haven't compared a gradient at W1 and W2 with measurement, so the known error doesn't cover it."], "caution": "Some of these results are doubtful; see the notes after them.", "structure": {"cell": {"a": 4.517, "c": 19.381}, "sites": [["Nb", "6c", 0, 0, 0.4268], ["W", "3a", 0, 0, 0], ["W", "6c", 0, 0, 0.1441], ["Mo", "6c", 0, 0, 0.2853]], "relaxed_in": "r²SCAN", "starting_structure": "a calculated one from the Alexandria database"}, "values": {"sites": {"Nb": {"Vzz_1e21_V_per_m2": 1.28, "asymmetry": 0.0, "Vzz_axis": "along c (along its bonds to Mo and Nb)", "isotope": "93Nb", "quadrupole_coupling_size_MHz": 9.88, "highest_NQR_line_MHz": 1.65}, "W1": {"Vzz_1e21_V_per_m2": -2.75, "asymmetry": 0.0}, "W2": {"Vzz_1e21_V_per_m2": -1.3, "asymmetry": 0.0}, "Mo": {"Vzz_1e21_V_per_m2": 0.29, "asymmetry": 0.0, "isotope": "95Mo", "quadrupole_coupling_size_MHz": 0.153, "highest_NQR_line_MHz": 0.046}}}, "ground_state": {"method": "r²SCAN", "program": "dft", "energy_above_hull_meV_per_atom": 1, "magnetic_order": "none"}, "notes_on_the_results": {"notes": ["By Löwdin's projections, Nb's d orbitals hold 4.33 electrons, and dxy + dx²−y² − (dxz + dyz)/2 − dz² is −0.01, with z along the axis of Vzz. These counts move charge from anions to cations, so they compare only between sites with like neighbours, and to about 0.03 electron. A positive imbalance makes Vzz more positive, but uneven p orbitals, which aren't counted, often outweigh it.", "At W1, W2 and Mo, a coarser mesh of k-points may change the gradient by up to a quarter, or by 0.04 × 10²¹ V/m² where it is small."]}, "run_times": {"this_property": ["r²SCAN single point with electric field gradients (7 atoms, 4,000 k-points): 12 s on 16 vCPUs (AMD EPYC).", "r²SCAN single point with electric field gradients (7 atoms, 1,568 k-points): 21 s on 4 vCPUs (AMD EPYC).", "r²SCAN single point (7 atoms, 864 k-points): 17 s on 4 vCPUs (AMD EPYC).", "Together these used 5.7 vCPU-minutes."]}}